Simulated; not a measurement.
{"material": "amorphous Al₀.₅In₀.₅O₁.₂₉N₀.₁₄ on GaN", "family": "amorphous insulators on GaN and silicon carbide", "design": {"channel": "GaN", "host": "Al", "guest": "In", "share": 0.5, "nitrogen": 0.1}, "what": "one cell of amorphous Al₀.₅In₀.₅O₁.₂₉N₀.₁₄", "formula": "Al25In25N8O63", "method": "Quenched from the melt with the learned potential PET-MAD, which also gave the vibrations, and relaxed with its cell in r²SCAN (our DFT code). The gap with vibrations is from one snapshot, so its difference from the gap at rest is noisy. A gap is at Γ. It passes over one filled level for every 20 anions, and up to as many empty ones that are spread over fewer than ten atoms. The optical permittivity is from r²SCAN in VASP.", "check_against_measurements": {"summary": "Barriers for holes were compared with 18 photoemission values from three groups, mostly of simple oxides on GaN. A change of insulator within one group's values was 0.63 eV off, against 1.03 eV for predicting no change, but among the metal oxides alone it was hardly better than predicting no change. Barriers for electrons failed the same check (1.6 eV off, no better than no change), and oxynitrides, the interface's own dipole and the other properties are unchecked.", "properties": {"barrier for holes": {"bar": "missed, with an error in a change of 0.63 eV, where 0.5 was allowed and predicting no change gives 1.03", "least_change_taken_as_resolved": "0.65 eV"}}, "failed": {"barrier for electrons": "an error in a change of 1.63 eV, against a bar of 0.50 and 1.60 for predicting no change"}}, "caveats": ["By our own rule, a cell is partly crystallised if its cations' strongest Bragg peak is over half a perfect crystal's. Glassy ones have 0.15 to 0.4 of it, and some lie between.", "The hybrid's gaps of these glasses can miss those of real films by about 2 eV either way. Silica's is 9.9 eV against a measured 8.9 (Afanas'ev and Stesmans, 2000), and MgO's barriers on GaN are 2.3 eV for holes and 0.1 for electrons, against a measured 1.2 and 2.8 (Supardan and colleagues, 2019)."], "caution": "Some of these results are doubtful; see the notes after them.", "quench_ps": 14.1, "partly_crystallised": false, "density_g_cm3": 4.906, "optical_permittivity_zz": 3.836, "gap_ev": {"r2scan": 1.724, "hse06": 2.615, "dielectric_dependent_pbe0": 3.428, "dielectric_dependent_pbe0_with_vibrations": 3.378}, "cations": {"Al": {"anions_around": 4.24, "median_bond_angstrom": 1.792}, "In": {"anions_around": 4.96, "median_bond_angstrom": 2.162}}, "largest_force_left_ev_angstrom": 0.053, "structure_from_learned_potential": {"lattice_angstrom": [[11.678, 0.0, 0.0], [0.0, 11.678, 0.0], [0.0, 0.0, 11.678]], "sites_fractional": [["O", 0.4919, 0.3166, 0.2783], ["Al", 0.7664, 0.3918, 0.7936], ["O", 0.5381, 0.7021, 0.8209], ["O", 0.9815, 0.0857, 0.7512], ["Al", 0.6572, 0.611, 0.8175], ["O", 0.1341, 0.9385, 0.9498], ["Al", 0.1436, 0.8034, 0.8816], ["In", 0.2626, 0.3148, 0.671], ["O", 0.0709, 0.1974, 0.5112], ["Al", 0.0608, 0.1862, 0.1486], ["O", 0.553, 0.0562, 0.3246], ["O", 0.9641, 0.5744, 0.7993], ["N", 0.6947, 0.2032, 0.0891], ["In", 0.7969, 0.5103, 0.0603], ["O", 0.6894, 0.5133, 0.4499], ["O", 0.0644, 0.7064, 0.9674], ["O", 0.3291, 0.181, 0.3994], ["O", 0.2792, 0.1384, 0.6475], ["In", 0.9782, 0.0125, 0.9146], ["Al", 0.398, 0.0526, 0.6052], ["O", 0.9872, 0.1776, 0.0096], ["O", 0.1743, 0.2737, 0.2091], ["N", 0.6897, 0.4798, 0.9026], ["O", 0.1323, 0.5572, 0.6182], ["O", 0.3071, 0.7243, 0.6362], ["Al", 0.0914, 0.8005, 0.33], ["In", 0.6847, 0.0568, 0.1981], ["In", 0.5446, 0.3317, 0.8808], ["Al", 0.6124, 0.3153, 0.169], ["Al", 0.8654, 0.9664, 0.425], ["O", 0.0747, 0.0424, 0.1743], ["In", 0.0417, 0.3165, 0.9029], ["O", 0.8629, 0.6698, 0.5011], ["Al", 0.613, 0.4601, 0.5851], ["In", 0.0554, 0.4327, 0.1968], ["O", 0.843, 0.6841, 0.0239], ["N", 0.3135, 0.6016, 0.3966], ["Al", 0.8536, 0.2309, 0.3096], ["O", 0.7247, 0.9845, 0.7108], ["In", 0.2282, 0.9332, 0.1016], ["O", 0.2197, 0.8602, 0.2752], ["O", 0.3155, 0.7716, 0.0838], ["O", 0.7818, 0.7013, 0.8027], ["In", 0.5618, 0.9089, 0.4323], ["O", 0.895, 0.8624, 0.8911], ["In", 0.4234, 0.7205, 0.9526], ["O", 0.8931, 0.5094, 0.2234], ["Al", 0.672, 0.0455, 0.8414], ["O", 0.8853, 0.892, 0.126], ["Al", 0.1075, 0.5687, 0.0007], ["In", 0.4273, 0.464, 0.3639], ["O", 0.6313, 0.3587, 0.7141], ["O", 0.0107, 0.7161, 0.2308], ["O", 0.7153, 0.2968, 0.2914], ["N", 0.3432, 0.0627, 0.1431], ["In", 0.4281, 0.6713, 0.5233], ["Al", 0.8519, 0.0526, 0.6708], ["O", 0.091, 0.4557, 0.3762], ["O", 0.2608, 0.3955, 0.5091], ["O", 0.4246, 0.5372, 0.2018], ["O", 0.6418, 0.4616, 0.1398], ["O", 0.8472, 0.3007, 0.8842], ["O", 0.4349, 0.9428, 0.7042], ["Al", 0.307, 0.4366, 0.9152], ["In", 0.5969, 0.8432, 0.718], ["O", 0.0003, 0.456, 0.0157], ["N", 0.8427, 0.0743, 0.3025], ["O", 0.7415, 0.887, 0.4262], ["In", 0.9567, 0.5967, 0.3686], ["In", 0.3348, 0.2372, 0.1083], ["O", 0.3785, 0.366, 0.8009], ["Al", 0.9483, 0.9826, 0.2254], ["Al", 0.1847, 0.5414, 0.4721], ["Al", 0.619, 0.7585, 0.191], ["N", 0.0872, 0.3477, 0.7319], ["O", 0.9285, 0.9988, 0.5555], ["O", 0.1868, 0.5247, 0.8741], ["O", 0.1967, 0.9158, 0.6453], ["In", 0.5111, 0.2054, 0.4158], ["O", 0.7566, 0.7093, 0.243], ["O", 0.633, 0.3114, 0.5119], ["Al", 0.8822, 0.743, 0.161], ["In", 0.2966, 0.6627, 0.2247], ["O", 0.7929, 0.1888, 0.6418], ["Al", 0.6398, 0.2164, 0.6516], ["In", 0.7004, 0.7018, 0.4284], ["O", 0.2292, 0.3231, 0.9842], ["O", 0.4847, 0.3246, 0.0524], ["O", 0.1772, 0.5517, 0.1321], ["In", 0.7485, 0.8594, 0.9863], ["O", 0.6642, 0.5718, 0.6716], ["N", 0.5756, 0.771, 0.5536], ["O", 0.4755, 0.4931, 0.5384], ["O", 0.5232, 0.1376, 0.5844], ["O", 0.0518, 0.7764, 0.764], ["O", 0.6098, 0.9176, 0.8886], ["O", 0.5434, 0.7633, 0.3197], ["O", 0.4136, 0.5326, 0.9681], ["Al", 0.9299, 0.714, 0.871], ["Al", 0.0914, 0.5081, 0.7506], ["Al", 0.3177, 0.851, 0.7122], ["In", 0.1079, 0.0614, 0.6206], ["O", 0.9871, 0.9073, 0.3518], ["O", 0.5645, 0.6777, 0.0733], ["O", 0.7976, 0.0651, 0.9267], ["O", 0.8719, 0.3193, 0.436], ["N", 0.1027, 0.6907, 0.4392], ["O", 0.2911, 0.8005, 0.8518], ["O", 0.3917, 0.9669, 0.4761], ["Al", 0.8134, 0.2004, 0.9918], ["Al", 0.5158, 0.5289, 0.0858], ["O", 0.9583, 0.2724, 0.2129], ["O", 0.845, 0.4239, 0.668], ["Al", 0.7339, 0.3769, 0.4158], ["In", 0.3401, 0.0203, 0.3155], ["In", 0.8449, 0.6029, 0.6597], ["In", 0.1809, 0.28, 0.3978], ["In", 0.1237, 0.7474, 0.605], ["In", 0.9465, 0.2942, 0.6021], ["O", 0.6475, 0.8948, 0.1308], ["O", 0.6034, 0.1718, 0.8049]]}, "structure_after_r2scan": {"lattice_angstrom": [[11.285, -0.115, -0.431], [-0.115, 11.904, -0.003], [-0.431, -0.003, 11.772]], "sites_fractional": [["O", 0.4766, 0.3149, 0.2662], ["Al", 0.771, 0.3896, 0.7924], ["O", 0.534, 0.6924, 0.8075], ["O", 0.9879, 0.0825, 0.7583], ["Al", 0.6562, 0.6048, 0.806], ["O", 0.1457, 0.9386, 0.9541], ["Al", 0.1458, 0.8085, 0.8802], ["In", 0.2581, 0.3076, 0.6783], ["O", 0.0663, 0.1978, 0.5177], ["Al", 0.0625, 0.196, 0.165], ["O", 0.567, 0.0595, 0.3312], ["O", 0.9635, 0.5749, 0.8023], ["N", 0.6958, 0.2049, 0.0833], ["In", 0.8019, 0.5155, 0.0503], ["O", 0.6541, 0.505, 0.4281], ["O", 0.0738, 0.708, 0.9634], ["O", 0.3095, 0.186, 0.4029], ["O", 0.2828, 0.1344, 0.6542], ["In", 0.9844, 0.0137, 0.9212], ["Al", 0.3961, 0.0495, 0.6003], ["O", 0.9912, 0.1752, 0.0229], ["O", 0.1796, 0.2919, 0.2126], ["N", 0.6963, 0.4788, 0.8935], ["O", 0.1126, 0.5578, 0.6191], ["O", 0.3045, 0.7197, 0.6425], ["Al", 0.0967, 0.7974, 0.3315], ["In", 0.6783, 0.0639, 0.1968], ["In", 0.5519, 0.32, 0.8831], ["Al", 0.6107, 0.3144, 0.157], ["Al", 0.8636, 0.9637, 0.4244], ["O", 0.0898, 0.0647, 0.2217], ["In", 0.0469, 0.3151, 0.9109], ["O", 0.852, 0.6511, 0.4928], ["Al", 0.6054, 0.4447, 0.587], ["In", 0.0616, 0.4424, 0.1947], ["O", 0.843, 0.6926, 0.0205], ["N", 0.3151, 0.5901, 0.3963], ["Al", 0.853, 0.2324, 0.3153], ["O", 0.7238, 0.982, 0.7091], ["In", 0.274, 0.9261, 0.0915], ["O", 0.2219, 0.8571, 0.2688], ["O", 0.3381, 0.7666, 0.083], ["O", 0.7788, 0.7034, 0.7887], ["In", 0.5451, 0.9094, 0.4237], ["O", 0.8979, 0.864, 0.893], ["In", 0.4301, 0.7144, 0.9426], ["O", 0.8924, 0.5103, 0.2132], ["Al", 0.6669, 0.0386, 0.8343], ["O", 0.901, 0.9005, 0.1289], ["Al", 0.1146, 0.5716, 0.9978], ["In", 0.4498, 0.4703, 0.3636], ["O", 0.6288, 0.3494, 0.7135], ["O", 0.0174, 0.7132, 0.228], ["O", 0.7061, 0.2908, 0.2893], ["N", 0.3479, 0.0709, 0.1611], ["In", 0.4244, 0.6556, 0.5398], ["Al", 0.8523, 0.051, 0.6712], ["O", 0.0836, 0.4603, 0.3746], ["O", 0.2401, 0.3991, 0.5297], ["O", 0.4498, 0.5548, 0.2116], ["O", 0.6475, 0.4574, 0.1295], ["O", 0.8478, 0.2938, 0.8849], ["O", 0.4423, 0.9385, 0.6936], ["Al", 0.3137, 0.4319, 0.9223], ["In", 0.6079, 0.8323, 0.7107], ["O", 0.0023, 0.4598, 0.0127], ["N", 0.8464, 0.0759, 0.3076], ["O", 0.7355, 0.8845, 0.4252], ["In", 0.9512, 0.5999, 0.3602], ["In", 0.3372, 0.2426, 0.1239], ["O", 0.3802, 0.364, 0.8096], ["Al", 0.9575, 0.9901, 0.2387], ["Al", 0.1815, 0.5408, 0.4783], ["Al", 0.6223, 0.7715, 0.1854], ["N", 0.0847, 0.3465, 0.7403], ["O", 0.9267, 0.997, 0.5596], ["O", 0.1919, 0.5234, 0.8777], ["O", 0.1931, 0.9116, 0.6412], ["In", 0.4977, 0.1983, 0.404], ["O", 0.764, 0.7214, 0.2422], ["O", 0.6274, 0.3096, 0.5086], ["Al", 0.887, 0.7518, 0.1577], ["In", 0.3115, 0.6692, 0.2319], ["O", 0.793, 0.1844, 0.6411], ["Al", 0.6375, 0.2119, 0.6495], ["In", 0.6884, 0.7056, 0.4228], ["O", 0.2293, 0.3246, 0.9887], ["O", 0.4826, 0.3132, 0.0438], ["O", 0.1882, 0.5577, 0.1329], ["In", 0.753, 0.8671, 0.9879], ["O", 0.6615, 0.5631, 0.662], ["N", 0.5687, 0.7703, 0.5439], ["O", 0.461, 0.4782, 0.549], ["O", 0.5208, 0.1348, 0.5749], ["O", 0.0438, 0.7791, 0.7616], ["O", 0.6079, 0.9098, 0.8794], ["O", 0.5364, 0.772, 0.3025], ["O", 0.4195, 0.5342, 0.9749], ["Al", 0.9291, 0.7185, 0.8673], ["Al", 0.0889, 0.5051, 0.7524], ["Al", 0.3211, 0.8496, 0.7092], ["In", 0.1066, 0.059, 0.6243], ["O", 0.9914, 0.9033, 0.3597], ["O", 0.5796, 0.6836, 0.0664], ["O", 0.7972, 0.0609, 0.93], ["O", 0.8674, 0.3254, 0.4391], ["N", 0.1047, 0.6899, 0.4415], ["O", 0.2967, 0.8083, 0.8508], ["O", 0.3765, 0.9743, 0.4669], ["Al", 0.8161, 0.1958, 0.9927], ["Al", 0.5269, 0.5428, 0.0931], ["O", 0.9585, 0.278, 0.2251], ["O", 0.8409, 0.4208, 0.6663], ["Al", 0.722, 0.375, 0.4114], ["In", 0.279, 0.0301, 0.3188], ["In", 0.8469, 0.5975, 0.6549], ["In", 0.1663, 0.2921, 0.4051], ["In", 0.112, 0.7442, 0.6067], ["In", 0.9454, 0.2939, 0.6066], ["O", 0.6492, 0.9037, 0.1244], ["O", 0.6013, 0.1651, 0.7994]]}, "notes_on_the_results": {"known_limit": "Against 12 measured cases on GaN and SiC, ten of this method's conduction edges were within about 0.8 eV, as often high as low. MgO's was about 3 eV too low, and that of an oxide of Al and Ti 1.5 eV too high. So a change in the barrier for electrons between insulators was no better than predicting none. "}, "run_times": ["r²SCAN and HSE06 on the channel's crystal in our DFT code (4 atoms): 11 s on 16 vCPUs (Intel Xeon).", "melt, quench and vibrations of the glass with PET-MAD, 6 runs (121 atoms): 1,070 to 2,894 s each on 4 vCPUs (AMD EPYC, Intel Xeon).", "r²SCAN relaxation of the glass in our DFT code, 6 runs (121 atoms): 257 to 461 s each on 16 vCPUs (Intel Xeon).", "levels of the glass in our DFT code, once with HSE06 and twice with dielectric-dependent PBE0, 6 runs (121 atoms): 355 to 848 s each on 16 vCPUs (Intel Xeon).", "melt and quench of the insulator on the channel with PET-MAD, 10 runs (303 atoms): 591 to 1,480 s each on 16 vCPUs (AMD EPYC, Intel Xeon).", "r²SCAN relaxation of the stack in our DFT code, 10 runs (393 atoms): 342 to 1,116 s each on 16 vCPUs (Intel Xeon)."]}